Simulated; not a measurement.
{"formula": "CaPdH3", "space_group": "Pm-3m", "property": "Bader charges", "method": {"name": "r²SCAN, with Bader's analysis of the density", "program": "our DFT code", "known_error": "In our tests on over 100 crystals, our DFT code's and VASP's mean charges of an element differed by 0.01 e in the median, and by about 0.3 e at most, in perchlorates, where our DFT code's match a calculation with all the electrons."}, "notes": ["A Bader charge is not an oxidation state: in a salt it's usually smaller, and in an alloy it also counts how the atoms share the space.", "Our own script averages the atoms' charges, and gives any maximum of the density on a bond between two like atoms of a non-metal or metalloid to those atoms.", "Electrons between the atoms, as in an electride, count as an atom's unless the density has a maximum there."], "structure": {"cell": {"a": 3.7}, "sites": [["Ca", "1a", 0, 0, 0], ["Pd", "1b", 0.5, 0.5, 0.5], ["H", "3c", 0, 0.5, 0.5]], "relaxed_in": "r²SCAN", "starting_structure": "a calculated one from the Materials Project"}, "values": {"mean_charges_e": {"Ca": 1.47, "Pd": -0.38, "H": -0.36}, "mean_basin_volumes_Å3": {"Ca": 13.1, "Pd": 19.2, "H": 6.1}}, "ground_state": {"method": "r²SCAN", "program": "our DFT code", "energy_above_hull_meV_per_atom": 0, "magnetic_order": "none"}, "run_times": {"this_property": ["Our DFT code, r²SCAN single point with Bader charges (5 atoms, 13×13×13 k-mesh): 2 s on 4 vCPUs (AMD EPYC)."]}}